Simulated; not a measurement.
{"formula": "Co3Ni2Pt4", "space_group": "C2/m", "property": "electric field gradients and quadrupole couplings", "method": {"name": "r²SCAN", "program": "our DFT code", "known_error": "These runs use our DFT code's usual PAW data, as the ground state did."}, "notes": ["The gradients are for atoms at rest. Vzz is the tensor's principal value of largest size. A coupling is the size of eQVzz/h, for the isotope's tabulated quadrupole moment Q (Stone, IAEA, INDC(NDS)-0833, 2021). A site's number counts its element's sites in the structure's order.", "Spin–orbit coupling is left out, which can move the gradients at and beside Pt. In our tests it moved some heavy elements' by next to nothing, and Bi's in Bi₂Se₃ by over half.", "The gradients are those of the magnetic state, whose order, uneven filling of the orbitals or slight distortion can give a site a gradient or an asymmetry that the structure's symmetry forbids. Where it makes a site's atoms differ, the largest is given. An NQR line leaves out the hyperfine field of that order, which would split it.", "The remaining notes are on the crystal's structure and ground state.", "r²SCAN puts the magnetic metals Cr, Fe and Co too low in energy beside many of their compounds, so one that has been made can seem unstable, most of all where that element is among its competing phases.", "r²SCAN can give a metal moments that are too large, or that the real one lacks, and can choose the wrong order."], "caution": "Some of these results are doubtful; see the notes after them.", "values": {"sites": {"Co1": {"Vzz_1e21_V_per_m2": -6.93, "asymmetry": 0.1, "isotope": "59Co", "quadrupole_coupling_size_MHz": 70.3, "highest_NQR_line_MHz": 15.1}, "Co2": {"Vzz_1e21_V_per_m2": 3.6, "asymmetry": 0.58, "isotope": "59Co", "quadrupole_coupling_size_MHz": 36.6, "highest_NQR_line_MHz": 7.57}, "Ni": {"Vzz_1e21_V_per_m2": 2.11, "asymmetry": 0.53, "isotope": "61Ni", "quadrupole_coupling_size_MHz": 8.26, "highest_NQR_line_MHz": 4.32}, "Pt1": {"Vzz_1e21_V_per_m2": 6.52, "asymmetry": 0.63, "Vzz_axis": "at 27° to its shortest bond (to Co)"}, "Pt2": {"Vzz_1e21_V_per_m2": 8.46, "asymmetry": 0.14, "Vzz_axis": "at 47° to its shortest bond (to Ni)"}}}, "structure": {"cell": {"a": 8.142, "b": 3.797, "c": 7.867, "beta": 105.76}, "sites": [["Co", "2a", 0, 0, 0], ["Co", "4i", 0.3322, 0, 0.4491], ["Ni", "4i", 0.3285, 0, 0.7709], ["Pt", "4i", 0.0079, 0, 0.3338], ["Pt", "4i", 0.3327, 0, 0.112]], "relaxed_in": "r²SCAN", "starting_structure": "a calculated one from the Alexandria database"}, "ground_state": {"method": "r²SCAN", "program": "our DFT code", "energy_above_hull_meV_per_atom": 19, "magnetic_order": "ferromagnetic"}, "notes_on_the_results": {"notes": ["By Löwdin's projections in our DFT code, Pt1's d orbitals hold 9.04 electrons, and dxy + dx²−y² − (dxz + dyz)/2 − dz² is −0.01, with z along the axis of Vzz; Pt2's d orbitals hold 9.04 electrons, and dxy + dx²−y² − (dxz + dyz)/2 − dz² is −0.07, with z along the axis of Vzz. These counts move charge from anions to cations, so they compare only between sites with like neighbours, and to about 0.03 electron. A positive imbalance makes Vzz more positive, but uneven p orbitals, which aren't counted, often outweigh it.", "The gradient at Pt1 and Pt2 is what is left of large parts that cancel.", "The gradient at Ni is less sure than the known error says. In our repeats of gradients over 0.3 × 10²¹ V/m² that passed our other checks, our DFT code's and VASP's sizes differed by over a quarter at 17 of 48 sites of Ni, against 4% of the sites of most other elements.", "At Co1, Co2 and Ni, a coarser mesh of k-points may change the gradient by up to a quarter, or by 0.04 × 10²¹ V/m² where it is small.", "We haven't compared a gradient at Pt1 and Pt2 with measurement, so the known error doesn't cover it."]}, "run_times": {"this_property": ["Our DFT code, r²SCAN single point with electric field gradients (9 atoms, 3,888 k-points, spin-polarised): 7.0 min on 16 vCPUs (Intel Xeon).", "Our DFT code, r²SCAN single point with electric field gradients on a coarser k-mesh as a check (9 atoms, 1,600 k-points, spin-polarised): 94 s on 16 vCPUs (Intel Xeon).", "Our DFT code, r²SCAN single point (9 atoms, 768 k-points, spin-polarised): 1.8 min on 16 vCPUs (AMD EPYC).", "Together these used 2.8 vCPU-hours."]}}